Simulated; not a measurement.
{"formula": "Be2Ge2As3P", "space_group": "C2", "property": "point defect", "of": {"defect": "As on P's site"}, "method": {"name": "DD-RSH-CAM supercell at one k-point, with the atoms held where r²SCAN left them after a search in PBEsol, and corrected for its size", "program": "VASP 6.6.1, with our DFT code for the band gap and the permittivities, and pydefect 0.10.1 for the correction", "known_error": "This sort of defect wasn't checked systematically, but donors' levels deeper than 0.1 eV were 0.4 eV from measured ones on average, and anion vacancies' 0.2 eV."}, "notes": ["Charges from +2 to −2 were calculated, in a supercell of 48 atoms whose images lie 10.0 Å apart. There, at one mean-value k-point, away from Γ, VASP relaxed 13 defect structures with PBEsol, and then, with r²SCAN, the best at each charge that the defect held. A relaxation stops, often at its first step in the second functional, once it is predicted to gain under 4 meV more in the first or 8 meV in the second, and that gain is counted. One that runs out of steps may have up to 50 meV left. The size correction (after Kumagai and Oba) uses a static permittivity of 11.7 to 12.0 by axis.", "An electron that might trap itself beside it wasn't sought. Only the nearest neighbours are listed, so longer bonds may be left out."], "values": {"host_band_gap_eV": 1.34, "stable_charges": [0], "transition_levels": []}, "structure": {"cell": {"a": 11.984, "b": 5.35, "c": 5.342, "beta": 116.46}, "sites": [["Be", "4c", 0.1216, 0, 0.8631], ["Ge", "4c", 0.1235, 0.4864, 0.379], ["As", "2a", 0, 0.7696, 0], ["As", "4c", 0.2501, 0.2428, 0.2199], ["P", "2b", 0, 0.2189, 0.5]], "relaxed_in": "r²SCAN", "starting_structure": "a calculated one from the Open Quantum Materials Database"}, "ground_state": {"method": "r²SCAN", "program": "our DFT code", "energy_above_hull_meV_per_atom": 3, "magnetic_order": "none"}, "notes_on_the_results": {"notes": ["VASP then ran DD-RSH-CAM on one of the defect's structures and on the perfect cell, with the atoms held. Those are the states that were stable in r²SCAN or might become so, and the hybrid hasn't tested any other charge. The valence-band top is the perfect cell's highest level, moved by r²SCAN's step from its k-point to the true top, and the gap of 1.3 eV is DD-RSH-CAM's by our DFT code. DD-RSH-CAM's share of exact exchange falls from 100% at short range to 9% at long range, which is the inverse of the crystal's electronic permittivity, and is half way between at 0.4 Å.", "The defect is neutral at every Fermi level, with no level found in the gap. No positive state was found to be stable in the gap. No negative state was found to be stable in the gap.", "Counting from the valence-band top, the study from r²SCAN's energies, in HSE06's gap of 1.3 eV, has no level in the gap.", "At a charge of 0, it has 2 Be at 2.24 Å and 2 Ge at 2.43 Å, where P had 2 Be at 2.18 Å and 2 Ge at 2.35 Å.", "The remaining notes are on the crystal's structure and ground state.", "At its size, the gap in r²SCAN is typically 20 to 40% too narrow, by our tests, and can be under half the real one."]}, "run_times": {"this_property": ["Our DFT code, r²SCAN DFPT permittivity and Born charges with their ground state (8 atoms, 128 k-points, 432-point k-mesh for the density and further k-points of its own for the field's response): 83 s on 16 vCPUs (AMD EPYC).", "Our DFT code, RPA@r²SCAN dielectric matrix at one q-point with its ground state (8 atoms, 4 k-points, 640 empty bands, 150 eV screening cutoff): 9 s on 16 vCPUs (AMD EPYC).", "Our DFT code, DD-RSH-CAM single point (8 atoms, 5×5×5 k-mesh): 82 s on 16 vCPUs (AMD EPYC).", "Our DFT code, DD-RSH-CAM's screened stand-in single point with band energies (8 atoms, 5×5×5 k-mesh, bands at 3 k-points): 2.3 min on 16 vCPUs (AMD EPYC).", "Our DFT code, r²SCAN single point (8 atoms, 60 k-points): 11 s on 4 vCPUs (AMD EPYC).", "Our DFT code, HSE06 single point with band energies (8 atoms, 5×5×5 k-mesh, bands at 3 k-points): 99 s on 16 vCPUs (AMD EPYC).", "Our DFT code, r²SCAN single point with band energies (8 atoms, 135 k-points, bands at 4 k-points): 16 s on 4 vCPUs (AMD EPYC).", "Our DFT code, r²SCAN DFPT Γ-point phonons, permittivity and Born charges with their ground state (8 atoms, 128 k-points, 432-point k-mesh for the density and further k-points of its own for the field's response): 1.8 min on 16 vCPUs (AMD EPYC).", "pydefect, finite-size charge corrections, 12 runs: 2 to 3 s each on 4 vCPUs (AMD EPYC), summing to 32 s.", "Its runs, timed or not, include those on the perfect crystal, and the semilocal search for the defect's structures."]}}